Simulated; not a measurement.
{"formula": "Ba2NdInS5", "space_group": "Cmc2_1", "property": "Bader charges", "method": {"name": "r²SCAN+rVV10, with Bader's analysis of the density", "program": "our DFT code", "known_error": "In our tests on ten compounds of lanthanides with 4f in the core, our DFT code's charge on the lanthanide was 0.03 to 0.08 e higher than VASP's, and no other element's differed by more."}, "notes": ["Sites are numbered by element in the order of the structure's list, and are given only where an element's atoms differ by 0.05 e or more.", "A Bader charge is not an oxidation state: in a salt it's usually smaller, and in an alloy it also counts how the atoms share the space.", "Our own script averages the atoms' charges, and gives any maximum of the density on a bond between two like atoms of a non-metal or metalloid to those atoms.", "The remaining notes are on the crystal's structure and ground state.", "Nd is calculated as trivalent, with its 4f electrons held in the core, so their moment and levels are left out. Its PAW file is pslibrary's, regenerated with an added f projector that was set by agreement with VASP.", "The gap in r²SCAN+rVV10 is typically 20 to 30% too narrow, by our tests."], "values": {"mean_charges_e": {"Ba": 1.49, "Nd": 1.93, "In": 1.3, "S": -1.24}, "charges_of_unlike_sites_e": {"S1": -1.04, "S2": -1.35, "S3": -1.29, "S4": -1.37, "S5": -1.16}, "mean_basin_volumes_Å3": {"Ba": 26.2, "Nd": 19.1, "In": 18.1, "S": 31.0}}, "structure": {"cell": {"a": 4.185, "b": 18.144, "c": 12.894}, "sites": [["Ba", "4a", 0, 0.1132, 0], ["Ba", "4a", 0, 0.1319, 0.3705], ["Nd", "4a", 0, 0.2127, 0.6659], ["In", "4a", 0, 0.4537, 0.2418], ["S", "4a", 0, 0.0476, 0.6348], ["S", "4a", 0, 0.2887, 0.0216], ["S", "4a", 0, 0.3188, 0.3139], ["S", "4a", 0, 0.3623, 0.6828], ["S", "4a", 0, 0.4939, 0.9134]], "relaxed_in": "r²SCAN+rVV10", "starting_structure": "a calculated one from the Alexandria database"}, "ground_state": {"method": "r²SCAN+rVV10", "program": "our DFT code", "energy_above_hull_meV_per_atom": 11, "magnetic_order_without_4f_moments": "none"}, "run_times": {"this_property": ["Our DFT code, r²SCAN+rVV10 single point with Bader charges (18 atoms, 80 k-points): 28 s on 16 vCPUs (Intel Xeon)."]}}